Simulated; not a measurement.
{"step": "Al(CH2CHCH2)(C2H5)2* → Al(CH2CHCH2)(C2H5)* + C2H5*", "face": "Ni₂Al₃(10-11)", "about": "Part of a network of reactions for the thermal atomic layer deposition of Ni2Al3 on itself. The slab was cut from the crystal at rev-vdW-DF2's lattice (a = 4.023, c = 4.895 Å), and is 8.5 Å thick, with its lowest 56% of atoms held and Al outermost. In rev-vdW-DF2 it had the lowest surface energy of 27 endings of 9 low-index faces that aren't polar, each in its smallest cell, at chemical potentials midway between those of the film's equilibria with its two neighbouring solids. In rev-vdW-DF2's tests of this slab with Cl, CO and an adatom, a finer k-mesh than the energies' moved an energy of adsorption by up to 0.01 eV (0.9%), a wider cell (where the site was the same) by 0.01 eV (0.9%), and more held layers by 0.04 eV (2.9%), where the percentages are of those energies' mean size.", "method": "Plane-wave PAW DFT in our DFT code. rev-vdW-DF2 made the structures and vibrations, from starts that learned potentials proposed, and r²SCAN+rVV10, optB88-vdW and RPBE are single points on those structures. optB88-vdW is close kin to rev-vdW-DF2, so their agreement shows little, and RPBE has no dispersion, so it binds large fragments too weakly. A star marks what is adsorbed. Each fragment is alone in its cell on a clean face, where a film that grows is crowded and rough. Energies are electronic, with no zero-point energy unless they say so. The slab is Al60Ni30, with its lowest 50 atoms held, in a cell of 1.21 nm² by 27.5 Å, with a dipole correction. Its k-mesh is 2×2 shifted for structures and 3×3 for energies, which are extrapolated from a Gaussian smearing of 0.2 eV. Each energy had a search for lower electronic states. rev-vdW-DF2's also tested for a magnet, and the other methods have spin only where it found one. Wavenumbers are with the slab held still, so by the reduced mass the stretch of a bond to one of its atoms is too low, by up to about half where that atom is much the lighter. Reactants and products are each at their lowest found, and apart, from runs that aren't among those timed here. Free molecules and solids were relaxed in rev-vdW-DF2 too, in cells and meshes of their own, and each method has one cutoff for them and the slab. Atoms count as bonded within 1.22 times the sum of their covalent radii plus 0.1 Å, and hollows of different stacking aren't told apart.", "search": "The learned potential PET-MAD began 18 scans and 40 guesses with the bonds half made, and refined the lowest, which it also tried at 24 other places. Another learned potential climbed from 32 copies of the lowest tops. DFT tried 3 of the lowest paths, and a lower one may exist. Moves between sites and conformers are taken to be faster than the step. One calculator jumped between all these structures, which is the likely cause of any warning on its trajectory's energy.", "known_errors": ["Against 15 barriers of small molecules on Ru, Rh, Ir and NiAl, derived from measurements (three are those of functionals that match molecular beams, one of them RPBE), the mean absolute error was 0.41 eV (46% of the mean size) in rev-vdW-DF2, 0.50 (55%) in r²SCAN+rVV10, 0.35 (39%) in optB88-vdW and 0.16 (18%) in RPBE. On average rev-vdW-DF2 put the 7 from the gas 0.56 eV (77%) too low, the 5 splittings on the surface 0.29 eV (31%) too low and the 3 recombinations 0.28 eV (22%) too high. In rev-vdW-DF2, 29 differences between them of over 0.2 eV (0.87 on average) were 58% off, and 86% had the right sign. So rev-vdW-DF2 missed our pass mark (0.2 eV and 25%, with differences under 50% off and 85% right in sign). RPBE met it. Trends between faces are barely tested. No measured case had a halogen, a precursor or a large ligand, or was on Mo or a silicide.", "In all 26 whole reactions that were checked against tabulated enthalpies (of metal halides, carbonyls and RuO₄), all four methods put the way from the gaseous precursor to the film too far uphill, by a mean 1.6 to 1.9 eV a molecule (47% to 57% of the mean size). Their spread doesn't show this error, and how it's shared among the steps is unknown.", "A random 162 steps were searched again on PET-MAD alone, about three times as hard and from another seed. In rev-vdW-DF2 its top was over 0.1 eV lower (about 14% of a typical barrier) in 24, and that much higher in 11. Only 10 of the lower ones were converged saddles that lead to the products, and those were at most 0.5 eV lower.", "As a test of the program alone, VASP made r²SCAN+rVV10 single points on the same structures for 1099 steps of smaller fragments without spin. Its barriers differed from our DFT code's by a mean 0.004 eV (0.6% of their mean size), and by at most 0.03."], "outcome": "The top is a saddle that was converged on DFT's forces, with a negative curvature along its mode. DFT relaxations from its two sides gave the structures before and after it. Those could stop at 0.05 eV/Å, so either may be a shelf and no true minimum.", "top_above_the_reactants_eV": {"rev-vdW-DF2": 0.26, "r²SCAN+rVV10": 0.26, "optB88-vdW": 0.3, "RPBE": 0.33, "range": "0.07 eV, 24% of their mean size (0.04 eV without RPBE)"}, "top_above_the_free_molecule_eV": {"rev-vdW-DF2": -2.07, "r²SCAN+rVV10": -2.21, "optB88-vdW": -2.09, "RPBE": -0.66, "range": "1.55 eV, 88% of their mean size (0.14 eV without RPBE)", "signs": "agree"}, "reaction_energy_eV": {"rev-vdW-DF2": -0.54, "r²SCAN+rVV10": -0.58, "optB88-vdW": -0.53, "RPBE": -0.66, "range": "0.13 eV, 23% of their mean size (0.05 eV without RPBE)", "signs": "agree"}, "rates": {"about": "By transition-state theory, at kT/h over the highest in free energy of the top and the two sides, with no tunnelling, diffusion or count of equivalent paths. Where two fragments meet, a constant is per site, and is to be multiplied by both coverages. The adsorbate's atoms vibrate harmonically on a rigid slab, with imaginary modes and those under 50 cm⁻¹ raised to that, which understates the entropy of what is loosely bound.", "°C": [200, 300, 400], "forward": {"rev-vdW-DF2_zero_point_change_to_the_top_eV": -0.02, "rev-vdW-DF2_prefactor_over_the_top_at_300_°C_per_s": "1.2e+12", "log10_rate_constant_per_s": {"rev-vdW-DF2": [9.6, 10.0, 10.3], "r²SCAN+rVV10": [9.6, 10.1, 10.4], "optB88-vdW": [9.1, 9.7, 10.0], "RPBE": [8.8, 9.4, 9.8], "range": [0.8, 0.7, 0.6], "range_without_RPBE": [0.5, 0.4, 0.4]}}, "backward": {"rev-vdW-DF2_zero_point_change_to_the_top_eV": -0.01, "rev-vdW-DF2_prefactor_over_the_top_at_300_°C_per_s": "8.3e+11", "log10_rate_constant_per_s": {"rev-vdW-DF2": [3.5, 5.0, 6.0], "r²SCAN+rVV10": [3.1, 4.6, 5.7], "optB88-vdW": [3.2, 4.7, 5.8], "RPBE": [1.4, 3.2, 4.5], "range": [2.1, 1.8, 1.5], "range_without_RPBE": [0.4, 0.4, 0.3]}}, "from_the_gas": {"about": "Of an ideal gas that is trapped at every collision, and then either leaves or takes this step, on 15 sites a nm².", "collisions_per_site_and_s_at_10_Pa": [7200.0, 6500.0, 6000.0], "log10_chance_per_collision": {"rev-vdW-DF2": [0.0, 0.0, 0.0], "r²SCAN+rVV10": [0.0, 0.0, 0.0], "optB88-vdW": [0.0, 0.0, 0.0], "RPBE": [-0.2, -1.1, -1.9], "range": [0.2, 1.1, 1.9], "range_without_RPBE": [0.0, 0.0, 0.0]}}}, "in_rev-vdW-DF2": {"apart": {"Al(CH2CHCH2)(C2H5)2*": "Al to 4 Al; C to 1 Al (×3)", "Al(CH2CHCH2)(C2H5)*": "Al to 4 Al; C to 1 Al (×3)", "C2H5*": "C to 1 Al"}, "along_the_path": {"before": {"eV_against_the_top_on_the_structures_mesh": -0.08, "parting_Al1–C9_Å": 2.1, "bonded": "Al to 3 Al; C to 1 Al (×4)"}, "top": {"eV_against_the_top_on_the_structures_mesh": 0.0, "parting_Al1–C9_Å": 2.57, "bonded": "Al to 4 Al; C to 1 Al (×4)"}, "after": {"eV_against_the_top_on_the_structures_mesh": -0.05, "parting_Al1–C9_Å": 3.19, "bonded": "Al to 4 Al; C to 1 Al (×4)"}}, "at_the_top": {"bonds_to_the_slab_Å": {"Al1–Al(s)": [2.59, 2.68, 2.79, 2.99], "C9–Al(s)": [2.11], "C16–Al(s)": [2.04], "C19–Al(s)": [2.29], "C21–Al(s)": [2.04]}, "own_bonds_Å": {"Al1–C2": 1.99, "C2–C5": 1.54, "C9–C12": 1.53, "Al1–C19": 2.26, "C16–C19": 1.55, "C19–C21": 1.55}, "bader_charge_e": -2.24, "bader_charges_e": {"Al1": 1.42, "C2": -0.64, "C5": 0.03, "C9": -0.71, "C12": 0.02, "C16": -0.62, "C19": -0.78, "C21": -0.63}, "work_function_eV": {"clean": 3.87, "with_it": 3.77}, "largest_move_of_a_slab_atom_Å": 0.45, "wavenumbers_cm-1": "48i 46 76 85 99 110 132 148 160 176 209 225 227 243 255 277 329 380 395 430 462 516 581 585 610 613 808 863 901 932 935 959 976 981 984 1004 1073 1143 1149 1163 1166 1184 1190 1213 1354 1357 1361 1372 1387 1393 1416 1433 1442 1451 2760 2851 2865 2877 2879 2900 2909 2915 2917 2940 2942 2947 2969 2970 2976", "structure_Å": "Al1 0.00 0.00 1.99; C2 -0.88 -0.02 3.77; H3 -0.28 0.55 4.50; H4 -1.84 0.53 3.67; C5 -1.15 -1.44 4.28; H6 -1.69 -1.44 5.24; H7 -1.76 -2.02 3.57; H8 -0.22 -2.01 4.43; C9 1.02 2.33 2.35; H10 1.30 1.52 3.05; H11 1.98 2.88 2.27; C12 -0.04 3.22 2.99; H13 -0.08 4.21 2.49; H14 0.16 3.41 4.06; H15 -1.06 2.80 2.91; C16 3.39 -0.37 2.07; H17 4.10 -0.95 2.69; H18 3.33 0.64 2.52; C19 2.00 -1.04 2.13; H20 1.60 -0.81 3.15; C21 2.02 -2.58 2.02; H22 2.81 -2.99 2.69; H23 1.06 -2.99 2.38; Al(s) 1.43 -0.70 -0.06; Al(s) -1.80 1.22 -0.06; Al(s) 0.82 2.04 0.27; Al(s) -1.25 -1.46 0.12; Al(s) 4.15 -0.08 0.19; Al(s) 2.20 -3.36 0.14"}}, "notes": ["No barrier was sought between the gas and its adsorbed state."], "run_times": ["a search for a fragment's poses with the learned potential PET-MAD (113 atoms): 1,174 s on 16 vCPUs (AMD EPYC).", "a search for a step's saddles with the learned potential PET-MAD (113 atoms): 1,506 s on 16 vCPUs (AMD EPYC).", "rev-vdW-DF2 search for a saddle and its ends in our DFT code, with the learned potential PET-MAD choosing the steps, 2 runs (113 atoms): 1,033 to 1,172 s each on 16 vCPUs (AMD EPYC, Intel Xeon).", "rev-vdW-DF2 relaxation of a slab in our DFT code (90 atoms): 31 s on 16 vCPUs (AMD EPYC).", "rev-vdW-DF2 single point on a slab in our DFT code, with a search for lower electronic states, 3 runs (90 to 113 atoms): 22 to 587 s each on 16 vCPUs (AMD EPYC, Intel Xeon).", "r²SCAN+rVV10 single point on a slab in our DFT code, with a search for lower electronic states, 2 runs (90 to 113 atoms): 209 to 270 s each on 16 vCPUs (Intel Xeon).", "optB88-vdW single point on a slab in our DFT code, with a search for lower electronic states, 2 runs (90 to 113 atoms): 95 to 123 s each on 16 vCPUs (AMD EPYC, Intel Xeon).", "RPBE single point on a slab in our DFT code, with a search for lower electronic states, 2 runs (90 to 113 atoms): 38 to 205 s each on 16 vCPUs (AMD EPYC, Intel Xeon).", "searches for saddles and their ends with a learned potential, and not DFT (113 atoms): 33 s on one shared H100.", "rev-vdW-DF2 force constants of an adsorbate by finite differences in our DFT code, 4 runs (113 atoms): 455 to 1,108 s each on 16 vCPUs (AMD EPYC, Intel Xeon)."]}